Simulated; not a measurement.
{"formula": "Sn3GeS6", "space_group": "P2_1/m", "property": "effective masses", "method": {"name": "r²SCAN+rVV10 without spin–orbit coupling or phonons, as the bare bands' conductivity masses, averaged over each edge's carriers at 300 K", "program": "The DFT code and BoltzTraP2 26.3.1"}, "notes": ["A carrier's mass is the harmonic mean over directions.", "The distance to the next band is the least at one k-point, among the states within 0.1 eV of the edge.", "Coordinates of k are in the reciprocal axes of the conventional cell."], "caution": "Some of these results are doubtful; see the notes after them.", "structure": {"cell": {"a": 11.381, "b": 3.652, "c": 11.898, "beta": 106.43}, "sites": [["Sn", "2e", 0.0461, 0.25, 0.3504], ["Sn", "2e", 0.4112, 0.25, 0.8752], ["Sn", "2e", 0.6516, 0.25, 0.5501], ["Ge", "2e", 0.8622, 0.25, 0.9872], ["S", "2e", 0.0314, 0.25, 0.89], ["S", "2e", 0.2641, 0.25, 0.3004], ["S", "2e", 0.4194, 0.25, 0.0909], ["S", "2e", 0.4442, 0.25, 0.6043], ["S", "2e", 0.7364, 0.25, 0.1943], ["S", "2e", 0.8514, 0.25, 0.4945]], "relaxed_in": "r²SCAN+rVV10", "starting_structure": "a calculated one from the Alexandria database"}, "values": {"electron_mass_mₑ": 1.1, "electron_masses_by_direction_mₑ": {"along b": 0.67, "at 11° from a": 1.1, "at 11° from the normal to the ab plane": 4.9}, "electron_density_of_states_mass_mₑ": 2.1, "effective_density_of_conduction_states_at_300_K_per_cm3": 7.9e+19, "conduction_bottom_at": "near k = (0.5, 0.47, 0)", "distance_to_the_next_conduction_band_eV": 0.0, "hole_mass_mₑ": 2.3, "hole_masses_by_direction_mₑ": {"along b": 1.6, "at 12° from a": 1.9, "at 12° from the normal to the ab plane": 6.1}, "hole_density_of_states_mass_mₑ": 3.7, "effective_density_of_valence_states_at_300_K_per_cm3": 1.8e+20, "valence_top_at": "near k = (0.46, 0.07, −0.14)", "distance_to_the_next_valence_band_eV": 0.28}, "ground_state": {"method": "r²SCAN+rVV10", "program": "dft", "energy_above_hull_meV_per_atom": 86, "magnetic_order": "none"}, "notes_on_the_results": {"notes": ["HSE06 puts the conduction bottom at zone-boundary point k = (0.5, 0, 0), so the electrons' masses may differ from these.", "The gap of these bands, 0.62 eV, is well under HSE06's with spin–orbit coupling, 1.03, so their edges may be other states than the real ones, or have other shapes.", "The remaining notes are on the crystal's structure and ground state.", "At its size, the gap in r²SCAN+rVV10 is typically 20 to 40% too narrow, by our tests, and can be under half the real one."], "on_the_method": {"known_error": "These bands' gap is far from HSE06's, which our tests don't cover, and a light band's mass can then be off by a factor of two or more."}}, "run_times": {"this_property": ["r²SCAN+rVV10 single point with band energies, 7 runs (20 atoms, 56 k-points): from 8 s (bands at 2 k-points) to 35 s (bands at 320 k-points) on 16 vCPUs (AMD EPYC), summing to 2.8 min.", "BoltzTraP2, band interpolation and Boltzmann transport (20 atoms, 7 bands, 655 irreducible k-points): 18 s on 4 vCPUs (AMD EPYC).", "Together these used 45 vCPU-minutes."]}}